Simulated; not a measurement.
{"step": "H2O* → OH* + H*", "covered_by": "CH2CHCH2*, 3 in the cell, or 2.9 a nm²", "face": "Ir(111)", "about": "Part of a network of reactions for the thermal atomic layer deposition of Ir on itself. The slab was cut from the crystal at rev-vdW-DF2's lattice (a = 3.859 Å), and is 11.1 Å thick, with its lowest 67% of atoms held. In rev-vdW-DF2's tests of this slab with Cl, CO and an adatom, a finer k-mesh than the energies' moved an energy of adsorption by up to 0.02 eV (1.0%), a wider cell (where the site was the same) by 0.05 eV (2.3%), and more held layers by 0.06 eV (2.9%), where the percentages are of those energies' mean size.", "method": "Plane-wave PAW DFT in our DFT code. rev-vdW-DF2 made the structures and vibrations, from starts that learned potentials proposed, and r²SCAN+rVV10, optB88-vdW and RPBE are single points on those structures. optB88-vdW is close kin to rev-vdW-DF2, so their agreement shows little. RPBE has no dispersion, so it binds large fragments too weakly, to the slab and to each other. A star marks what is adsorbed. Energies are electronic, with no zero-point energy unless they say so. PET-MAD ran with D3 dispersion. The slab is Ir96, with its lowest 64 atoms held, in a cell of 1.03 nm² by 27.5 Å, with a dipole correction. Its k-mesh is 2×2 shifted for structures and 3×3 shifted for energies, which are extrapolated from a Gaussian smearing of 0.2 eV. Each energy had a search for lower electronic states. rev-vdW-DF2's also tested for a magnet, and the other methods have spin only where it found one. In a bond or a structure the slab's atoms are marked (s) and the layer's (l), and z is from the slab's highest atom under the layer alone. Atoms count as bonded within 1.22 times the sum of their covalent radii plus 0.1 Å, and hollows of different stacking aren't told apart. Wavenumbers are with the slab held still, so by the reduced mass the stretch of a bond to one of its atoms is too low, by up to about half where that atom is much the lighter. The layer is held still too, so the stretch of a heavy atom's bond to one of its light atoms can be several times too low. The layer's copies are spectators, and whatever the equation names is added to them. Every structure has that same count, which stay whole on the slab but are arranged anew, and its energy is taken against the layer alone, as its own search arranged it, which needn't be the lowest way. What is added can squeeze the spectators into the rest of a small cell, which can cost more than on a wide face at this coverage. Only a metal atom that is added, bare or in a complex, may bond to spectators, and not if one of its ligands is their like. Any other bond to one counts as another species, and so as another step. Whether such a layer would form, or last at a process's temperature, isn't tested here. Each reactant and product is at its lowest found, in a cell of its own with the whole layer.", "the_layer_alone_in_rev-vdW-DF2": {"copies_by_their_bonds": {"C to 1 Ir (×3)": 3}}, "search": "The learned potential PET-MAD began 18 scans and 40 guesses with the bonds half made, tried tops in 64 further arrangements of the spectators, and refined the lowest. DFT tried 3 of its lowest paths, and a lower one may exist. Moves between sites, of the spectators too, are taken to be faster than the step.", "known_errors": ["Against 15 barriers of small molecules on Ru, Rh, Ir and NiAl, derived from measurements (three are those of functionals that match molecular beams, one of them RPBE), the mean absolute error was 0.41 eV (46% of the mean size) in rev-vdW-DF2, 0.50 (55%) in r²SCAN+rVV10, 0.35 (39%) in optB88-vdW and 0.16 (18%) in RPBE. On average rev-vdW-DF2 put the 7 from the gas 0.56 eV (77%) too low, the 5 splittings on the surface 0.29 eV (31%) too low and the 3 recombinations 0.28 eV (22%) too high. In rev-vdW-DF2, 29 differences between them of over 0.2 eV (0.87 on average) were 58% off, and 86% had the right sign. So rev-vdW-DF2 missed our pass mark (0.2 eV and 25%, with differences under 50% off and 85% right in sign). RPBE met it. Trends between faces are barely tested. No measured case had a halogen, a precursor or a large ligand, or was on Mo or a silicide.", "That check is of clean faces. Among spectators only two values were checked, water's binding among O on Ru and CO's barrier to burning among O on Rh (with 0.44 of a layer, against the measured 0.5), and the mean absolute error was 0.18 eV (20% of the mean size) in rev-vdW-DF2, 0.33 (37%) in r²SCAN+rVV10, 0.18 (21%) in optB88-vdW and 0.27 (30%) in RPBE. These are too few for a pass.", "A lower arrangement may exist. A fragment that is no step's reactant has seldom had such a start.", "Of 161 random states and tops on covered faces, a search twice as long from another seed found one lower by over 0.1 eV for 29 (18%), by 1.12 eV at most, and only a higher one for 25. It found one for 1 of the 2 that had none.", "In 14 random cases with no spin in the narrower cells, VASP's r²SCAN+rVV10 gave the saddles' heights over their two ends within 0.008 eV of this program's on average (1.0% of their mean size), and 0.04 eV at worst."], "outcome": "The top is a saddle that was converged on DFT's forces, with a negative curvature along its mode. DFT relaxations from its two sides gave the structures before and after it. Those could stop at 0.05 eV/Å, so either may be a shelf and no true minimum.", "top_above_the_reactants_eV": {"covered": {"rev-vdW-DF2": 0.6, "r²SCAN+rVV10": 0.57, "optB88-vdW": 0.66, "RPBE": 0.92, "range": "0.35 eV, 51% of their mean size (0.09 eV without RPBE)"}, "clean": {"rev-vdW-DF2": 0.79, "r²SCAN+rVV10": 0.86, "optB88-vdW": 0.81, "RPBE": 0.87}}, "top_above_the_free_molecule_eV": {"covered": {"rev-vdW-DF2": 0.25, "r²SCAN+rVV10": 0.11, "optB88-vdW": 0.28, "RPBE": 0.99, "range": "0.88 eV, 216% of their mean size (0.17 eV without RPBE)", "signs": "agree"}, "clean": {"rev-vdW-DF2": 0.26, "r²SCAN+rVV10": 0.16, "optB88-vdW": 0.28, "RPBE": 0.79}}, "top_above_the_products_eV": {"covered": {"rev-vdW-DF2": 0.66, "r²SCAN+rVV10": 0.8, "optB88-vdW": 0.67, "RPBE": 0.53, "range": "0.27 eV, 41% of their mean size (0.14 eV without RPBE)"}, "clean": {"rev-vdW-DF2": 0.56, "r²SCAN+rVV10": 0.68, "optB88-vdW": 0.57, "RPBE": 0.49}}, "reaction_energy_eV": {"covered": {"rev-vdW-DF2": -0.05, "r²SCAN+rVV10": -0.23, "optB88-vdW": -0.01, "RPBE": 0.4, "range": "0.63 eV, 365% of their mean size (0.22 eV without RPBE)", "signs": "differ, but only by RPBE's"}, "clean": {"rev-vdW-DF2": 0.23, "r²SCAN+rVV10": 0.18, "optB88-vdW": 0.23, "RPBE": 0.38}}, "rise_of_the_top_from_the_clean_face_eV": {"rev-vdW-DF2": -0.02, "r²SCAN+rVV10": -0.05, "optB88-vdW": -0.01, "RPBE": 0.2, "range": "0.25 eV, of values near zero (0.04 eV without RPBE)", "signs": "differ, but only by RPBE's"}, "rates": {"about": "By transition-state theory, at kT/h over the highest in free energy of the top and the two sides, with no tunnelling, diffusion or count of equivalent paths. Where two fragments meet, a constant is per site, and is to be multiplied by both coverages. The adsorbate's atoms vibrate harmonically on a rigid slab, with imaginary modes and those under 50 cm⁻¹ raised to that, which understates the entropy of what is loosely bound. They leave out the layer's own vibrations and the entropy of its arrangements.", "°C": [200, 300, 400], "forward": {"rev-vdW-DF2_zero_point_change_to_the_top_eV": -0.12, "rev-vdW-DF2_prefactor_over_the_top_at_300_°C_per_s": "5.5e+10", "log10_rate_constant_per_s": {"rev-vdW-DF2": [5.7, 6.5, 7.1], "r²SCAN+rVV10": [6.0, 6.8, 7.3], "optB88-vdW": [5.1, 6.0, 6.7], "RPBE": [2.3, 3.7, 4.7], "range": [3.7, 3.1, 2.6], "range_without_RPBE": [0.9, 0.8, 0.6]}}, "backward": {"rev-vdW-DF2_zero_point_change_to_the_top_eV": -0.07, "rev-vdW-DF2_prefactor_over_the_top_at_300_°C_per_s": "6.9e+12", "log10_rate_constant_per_s": {"rev-vdW-DF2": [6.6, 7.7, 8.5], "r²SCAN+rVV10": [5.0, 6.4, 7.4], "optB88-vdW": [6.4, 7.6, 8.4], "RPBE": [8.0, 8.9, 9.5], "range": [3.0, 2.5, 2.1], "range_without_RPBE": [1.6, 1.3, 1.1]}}, "from_the_gas": {"about": "Of an ideal gas that is trapped at every collision, and then either leaves or takes this step, on 15 sites a nm². It assumes a free way to where the path begins, which may be a ready hole in the layer, so the real chance may be orders of magnitude lower.", "collisions_per_site_and_s_at_10_Pa": [19000.0, 17000.0, 16000.0], "log10_chance_per_collision_if_the_way_in_is_free": {"rev-vdW-DF2": [-4.9, -4.6, -4.3], "r²SCAN+rVV10": [-3.4, -3.3, -3.2], "optB88-vdW": [-5.2, -4.8, -4.5], "RPBE": [-12.8, -11.1, -9.8], "range": [9.4, 7.8, 6.6], "range_without_RPBE": [1.8, 1.5, 1.3]}}}, "in_rev-vdW-DF2": {"apart": {"H2O*": "it lies clear of the slab", "H*": "H to 1 Ir", "OH*": "O to 1 Ir"}, "along_the_path": {"before": {"eV_against_the_top_on_the_structures_mesh": -0.56, "parting_O1–H3_Å": 0.98, "bonded": "no bond to the slab"}, "top": {"eV_against_the_top_on_the_structures_mesh": 0.0, "parting_O1–H3_Å": 1.4, "bonded": "O to 1 Ir; H to 1 Ir"}, "after": {"eV_against_the_top_on_the_structures_mesh": -0.61, "parting_O1–H3_Å": 2.83, "bonded": "O to 1 Ir; H to 1 Ir"}}, "at_the_top": {"bonds_to_the_slab_Å": {"O1–Ir(s)": [2.16], "H3–Ir(s)": [1.79]}, "own_bonds_Å": {"O1–H2": 0.98}, "bader_charge_e": -0.22, "bader_charges_e": {"O1": -0.98, "H2": 0.52, "H3": 0.24}, "work_function_eV": {"the_layer_alone": 4.14, "with_it": 4.24}, "wavenumbers_cm-1": "1094i 174 260 374 506 750 979 1057 3569", "to_the_nearest_spectators_Å": ["H2–H(l) 2.35", "H2–H(l) 2.40", "O1–C(l) 3.00"], "structure_Å": "O1 0.00 0.00 1.91; H2 0.76 0.58 2.13; H3 0.61 -1.10 1.30; Ir(s) -0.30 0.39 -0.19; Ir(s) 1.06 -1.98 -0.19; H(l) 2.83 -0.51 2.19; H(l) -0.49 2.60 2.45; C(l) -1.87 -2.34 1.94"}}, "notes": ["H2O* is bound differently on the clean face (O to 1 Ir), so the two faces' values are of unlike states."], "doubts": ["The barrier to getting through the layer from the gas has no estimate here, and may be what limits this step."], "run_times": ["a search for a fragment's layers with the learned potential PET-MAD (152 atoms): 3,305 s on 16 vCPUs (AMD EPYC).", "anneals by molecular dynamics, and relaxations with a learned potential, and not DFT (120 atoms): 92 s on one shared H100.", "relaxations with a learned potential, and not DFT (120 atoms): 2 s on one shared H100.", "rev-vdW-DF2 relaxation of a slab in our DFT code, 5 runs (120 atoms): 122 to 209 s each on 16 vCPUs (AMD EPYC, Intel Xeon).", "rev-vdW-DF2 single point on a slab in our DFT code, with a search for lower electronic states, 4 runs (120 to 123 atoms): 62 to 1,364 s each on 16 vCPUs (AMD EPYC, Intel Xeon).", "a search for a fragment's poses with the learned potential PET-MAD (99 atoms): 118 s on 16 vCPUs (AMD EPYC).", "a search for a step's saddles with the learned potential PET-MAD, 2 runs (99 to 123 atoms): 721 to 1,247 s each on 16 vCPUs (AMD EPYC, Intel Xeon).", "a search for a fragment's poses among spectators with the learned potential PET-MAD (123 atoms): 769 s on 16 vCPUs (Intel Xeon).", "rev-vdW-DF2 search for a saddle and its ends in our DFT code, with the learned potential PET-MAD choosing the steps (123 atoms): 1,739 s on 16 vCPUs (Intel Xeon).", "r²SCAN+rVV10 single point on a slab in our DFT code, with a search for lower electronic states, 2 runs (120 to 123 atoms): 306 to 332 s each on 16 vCPUs (AMD EPYC).", "optB88-vdW single point on a slab in our DFT code, with a search for lower electronic states, 2 runs (120 to 123 atoms): 81 to 102 s each on 16 vCPUs (AMD EPYC).", "RPBE single point on a slab in our DFT code, with a search for lower electronic states, 2 runs (120 to 123 atoms): 72 to 95 s each on 16 vCPUs (AMD EPYC).", "rev-vdW-DF2 force constants of an adsorbate by finite differences in our DFT code (123 atoms): 841 s on 16 vCPUs (Intel Xeon)."]}